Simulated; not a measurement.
{"step": "C2H2* → 2 CH*", "face": "Al₃Ti(110)", "about": "Part of a network of reactions for the thermal atomic layer deposition of Al3Ti on itself. The slab was cut from the crystal at rev-vdW-DF2's lattice (a = 3.833, c = 8.610 Å), and is 8.1 Å thick, with its lowest 57% of atoms held and Al outermost. In rev-vdW-DF2 it had the lowest surface energy of 23 endings of 9 low-index faces that aren't polar, each in its smallest cell, at chemical potentials midway between those of the film's equilibria with its two neighbouring solids. In rev-vdW-DF2's tests of this slab with Cl, CO and an adatom, a finer k-mesh than the energies' moved an energy of adsorption by up to 0.03 eV (1.9%), a wider cell (where the site was the same) by 0.007 eV (0.5%), and more held layers by 0.07 eV (4.5%), where the percentages are of those energies' mean size.", "method": "Plane-wave PAW DFT in our DFT code. rev-vdW-DF2 made the structures and vibrations, from starts that learned potentials proposed, and r²SCAN+rVV10, optB88-vdW and RPBE are single points on those structures. optB88-vdW is close kin to rev-vdW-DF2, so their agreement shows little, and RPBE has no dispersion, so it binds large fragments too weakly. A star marks what is adsorbed. Each fragment is alone in its cell on a clean face, where a film that grows is crowded and rough. Energies are electronic, with no zero-point energy unless they say so. The slab is Al66Ti18, with its lowest 48 atoms held, in a cell of 1.40 nm² by 22.5 Å, with a dipole correction. Its k-mesh is 2×2 shifted for structures and 3×3 shifted for energies, which are extrapolated from a Gaussian smearing of 0.2 eV. Each energy had a search for lower electronic states. rev-vdW-DF2's also tested for a magnet, and the other methods have spin only where it found one. Wavenumbers are with the slab held still, so by the reduced mass the stretch of a bond to one of its atoms is too low, by up to about half where that atom is much the lighter. Reactants and products are each at their lowest found, and apart, from runs that aren't among those timed here. Free molecules and solids were relaxed in rev-vdW-DF2 too, in cells and meshes of their own, and each method has one cutoff for them and the slab. Atoms count as bonded within 1.22 times the sum of their covalent radii plus 0.1 Å, and hollows of different stacking aren't told apart.", "search": "The learned potential PET-MAD began 18 scans and 40 guesses with the bonds half made, and refined the lowest, which it also tried at 24 other places. Another learned potential climbed from 32 copies of the lowest tops. DFT tried 1 of the lowest paths, and a lower one may exist. Moves between sites and conformers are taken to be faster than the step. One calculator jumped between all these structures, which is the likely cause of any warning on its trajectory's energy.", "known_errors": ["Against 15 barriers of small molecules on Ru, Rh, Ir and NiAl, derived from measurements (three are those of functionals that match molecular beams, one of them RPBE), the mean absolute error was 0.41 eV (46% of the mean size) in rev-vdW-DF2, 0.50 (55%) in r²SCAN+rVV10, 0.35 (39%) in optB88-vdW and 0.16 (18%) in RPBE. On average rev-vdW-DF2 put the 7 from the gas 0.56 eV (77%) too low, the 5 splittings on the surface 0.29 eV (31%) too low and the 3 recombinations 0.28 eV (22%) too high. In rev-vdW-DF2, 29 differences between them of over 0.2 eV (0.87 on average) were 58% off, and 86% had the right sign. So rev-vdW-DF2 missed our pass mark (0.2 eV and 25%, with differences under 50% off and 85% right in sign). RPBE met it. Trends between faces are barely tested. No measured case had a halogen, a precursor or a large ligand, or was on Mo or a silicide.", "A random 162 steps were searched again on PET-MAD alone, about three times as hard and from another seed. In rev-vdW-DF2 its top was over 0.1 eV lower (about 14% of a typical barrier) in 24, and that much higher in 11. Only 10 of the lower ones were converged saddles that lead to the products, and those were at most 0.5 eV lower.", "As a test of the program alone, VASP made r²SCAN+rVV10 single points on the same structures for 1099 steps of smaller fragments without spin. Its barriers differed from our DFT code's by a mean 0.004 eV (0.6% of their mean size), and by at most 0.03."], "outcome": "The top is a saddle that was converged on DFT's forces, with a negative curvature along its mode. DFT relaxations from its two sides gave the structures before and after it. Those could stop at 0.05 eV/Å, so either may be a shelf and no true minimum.", "top_above_the_reactants_eV": {"rev-vdW-DF2": 0.77, "r²SCAN+rVV10": 0.82, "optB88-vdW": 0.7, "RPBE": 0.74, "range": "0.12 eV, 16% of their mean size (0.12 eV without RPBE)"}, "top_above_the_free_molecule_eV": {"rev-vdW-DF2": -1.51, "r²SCAN+rVV10": -1.58, "optB88-vdW": -1.52, "RPBE": -0.75, "range": "0.83 eV, 62% of their mean size (0.07 eV without RPBE)", "signs": "agree"}, "reaction_energy_eV": {"rev-vdW-DF2": 0.17, "r²SCAN+rVV10": 0.13, "optB88-vdW": 0.13, "RPBE": 0.27, "range": "0.14 eV, 80% of their mean size (0.04 eV without RPBE)", "signs": "agree"}, "rates": {"about": "By transition-state theory, at kT/h over the highest in free energy of the top and the two sides, with no tunnelling, diffusion or count of equivalent paths. Where two fragments meet, a constant is per site, and is to be multiplied by both coverages. The adsorbate's atoms vibrate harmonically on a rigid slab, with imaginary modes and those under 50 cm⁻¹ raised to that, which understates the entropy of what is loosely bound.", "°C": [200, 300, 400], "forward": {"rev-vdW-DF2_zero_point_change_to_the_top_eV": -0.09, "rev-vdW-DF2_prefactor_over_the_top_at_300_°C_per_s": "1.0e+13", "log10_rate_constant_per_s": {"rev-vdW-DF2": [5.7, 7.0, 8.0], "r²SCAN+rVV10": [5.1, 6.5, 7.6], "optB88-vdW": [6.4, 7.6, 8.5], "RPBE": [5.9, 7.2, 8.2], "range": [1.3, 1.1, 0.9], "range_without_RPBE": [1.3, 1.1, 0.9]}}, "backward": {"rev-vdW-DF2_zero_point_change_to_the_top_eV": -0.02, "rev-vdW-DF2_prefactor_over_the_top_at_300_°C_per_s": "8.6e+12", "log10_rate_constant_per_s": {"rev-vdW-DF2": [6.7, 7.8, 8.6], "r²SCAN+rVV10": [5.7, 7.0, 7.9], "optB88-vdW": [7.1, 8.1, 8.9], "RPBE": [8.0, 8.9, 9.5], "range": [2.3, 1.9, 1.6], "range_without_RPBE": [1.4, 1.1, 1.0]}}, "from_the_gas": {"about": "Of an ideal gas that is trapped at every collision, and then either leaves or takes this step, on 15 sites a nm².", "collisions_per_site_and_s_at_10_Pa": [16000.0, 14000.0, 13000.0], "log10_chance_per_collision": {"rev-vdW-DF2": [0.0, 0.0, 0.0], "r²SCAN+rVV10": [0.0, 0.0, 0.0], "optB88-vdW": [0.0, 0.0, 0.0], "RPBE": [0.0, 0.0, 0.0], "range": [0.0, 0.0, 0.0], "range_without_RPBE": [0.0, 0.0, 0.0]}}}, "in_rev-vdW-DF2": {"apart": {"C2H2*": "C to 2 Al and 1 Ti (×2)", "CH*": "C to 3 Al and 1 Ti"}, "along_the_path": {"before": {"eV_against_the_top_on_the_structures_mesh": -0.39, "parting_C1–C3_Å": 1.54, "bonded": "C to 2 Al and 1 Ti (×2)"}, "top": {"eV_against_the_top_on_the_structures_mesh": 0.0, "parting_C1–C3_Å": 2.08, "bonded": "C to 2 Al and 1 Ti (×2)"}, "after": {"eV_against_the_top_on_the_structures_mesh": -0.3, "parting_C1–C3_Å": 2.83, "bonded": "C to 2 Al and 1 Ti (×2)"}}, "at_the_top": {"bonds_to_the_slab_Å": {"C1–Al(s)": [2.01, 2.02], "C1–Ti(s)": [2.12], "C3–Al(s)": [2.02, 2.02], "C3–Ti(s)": [2.12]}, "own_bonds_Å": {"C1–H2": 1.1, "C3–H4": 1.1}, "bader_charge_e": -3.06, "bader_charges_e": {"C1": -1.58, "H2": 0.05, "C3": -1.58, "H4": 0.05}, "work_function_eV": {"clean": 4.3, "with_it": 4.12}, "d_band_centre_of_the_bonded_atoms_when_clean_eV": 1.23, "largest_move_of_a_slab_atom_Å": 0.23, "wavenumbers_cm-1": "299i 254 434 443 484 490 578 585 830 895 2996 3004", "structure_Å": "C1 0.00 0.00 0.80; H2 0.00 0.00 1.90; C3 0.00 2.09 0.80; H4 0.00 2.09 1.90; Ti(s) 0.00 1.04 -1.05; Al(s) -1.46 -1.19 0.08; Al(s) 1.46 -1.19 0.08; Al(s) 1.46 3.27 0.08; Al(s) -1.46 3.27 0.08"}}, "notes": ["No barrier was sought between the gas and its adsorbed state."], "run_times": ["a search for a fragment's poses with the learned potential PET-MAD (88 atoms): 114 s on 16 vCPUs (AMD EPYC).", "a search for a step's saddles with the learned potential PET-MAD (88 atoms): 808 s on 16 vCPUs (AMD EPYC).", "rev-vdW-DF2 search for a saddle and its ends in our DFT code, with the learned potential PET-MAD choosing the steps (88 atoms): 813 s on 16 vCPUs (Intel Xeon).", "rev-vdW-DF2 relaxation of a slab in our DFT code (84 atoms): 22 s on 16 vCPUs (AMD EPYC).", "rev-vdW-DF2 single point on a slab in our DFT code, with a search for lower electronic states, 3 runs (84 to 88 atoms): 23 to 392 s each on 16 vCPUs (AMD EPYC, Intel Xeon).", "r²SCAN+rVV10 single point on a slab in our DFT code, with a search for lower electronic states, 2 runs (84 to 88 atoms): 110 to 220 s each on 16 vCPUs (AMD EPYC, Intel Xeon).", "optB88-vdW single point on a slab in our DFT code, with a search for lower electronic states, 2 runs (84 to 88 atoms): 29 to 43 s each on 16 vCPUs (AMD EPYC).", "RPBE single point on a slab in our DFT code, with a search for lower electronic states, 2 runs (84 to 88 atoms): 31 to 54 s each on 16 vCPUs (AMD EPYC, Intel Xeon).", "searches for saddles and their ends with a learned potential, and not DFT (88 atoms): 6 s on one shared H100.", "rev-vdW-DF2 force constants of an adsorbate by finite differences in our DFT code (88 atoms): 206 s on 16 vCPUs (AMD EPYC)."]}